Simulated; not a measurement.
{"formula": "Hf4GeAs", "space_group": "P4/mcc", "property": "Bader charges", "method": {"name": "r²SCAN, with Bader's analysis of the density", "program": "our DFT code", "known_error": "In our tests on over 100 crystals, our DFT code's and VASP's mean charges of an element differed by 0.01 e in the median, and by about 0.3 e at most, in perchlorates, where our DFT code's match a calculation with all the electrons."}, "notes": ["A Bader charge is not an oxidation state: in a salt it's usually smaller, and in an alloy it also counts how the atoms share the space.", "Our own script averages the atoms' charges, and gives any maximum of the density on a bond between two like atoms of a non-metal or metalloid to those atoms.", "Electrons between the atoms, as in an electride, count as an atom's unless the density has a maximum there.", "The values leave out spin–orbit coupling."], "values": {"mean_charges_e": {"Hf": 0.79, "Ge": -1.62, "As": -1.54}, "mean_basin_volumes_Å3": {"Hf": 18.1, "Ge": 21.1, "As": 21.0}}, "structure": {"cell": {"a": 6.53, "c": 5.368}, "sites": [["Hf", "8m", 0.1564, 0.3434, 0], ["Ge", "2a", 0, 0, 0.25], ["As", "2c", 0.5, 0.5, 0.25]], "relaxed_in": "r²SCAN", "starting_structure": "a calculated one from the Alexandria database"}, "ground_state": {"method": "r²SCAN", "program": "our DFT code", "energy_above_hull_meV_per_atom": 19, "magnetic_order": "none"}, "run_times": {"this_property": ["Our DFT code, r²SCAN single point with Bader charges (12 atoms, 384 k-points): 73 s on 4 vCPUs (Intel Xeon)."]}}